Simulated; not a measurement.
{"formula": "FePd6Zn5", "space_group": "C2/m", "property": "Bader charges", "method": {"name": "r²SCAN, with Bader's analysis of the density", "program": "our DFT code", "known_error": "In our tests on over 100 crystals, our DFT code's and VASP's mean charges of an element differed by 0.01 e in the median, and by about 0.3 e at most, in perchlorates, where our DFT code's match a calculation with all the electrons."}, "notes": ["A Bader charge is not an oxidation state: in a salt it's usually smaller, and in an alloy it also counts how the atoms share the space.", "Our own script averages the atoms' charges, and gives any maximum of the density on a bond between two like atoms of a non-metal or metalloid to those atoms.", "Electrons between the atoms, as in an electride, count as an atom's unless the density has a maximum there.", "The remaining notes are on the crystal's structure and ground state.", "r²SCAN puts the magnetic metals Cr, Fe and Co too low in energy beside many of their compounds, so one that has been made can seem unstable, most of all where that element is among its competing phases.", "r²SCAN can give a metal moments that are too large, or that the real one lacks, and can choose the wrong order."], "structure": {"cell": {"a": 13.353, "b": 5.757, "c": 4.424, "beta": 100.55}, "sites": [["Fe", "2a", 0, 0, 0], ["Pd", "4h", 0, 0.2496, 0.5], ["Pd", "8j", 0.1669, 0.2501, 0.1654], ["Zn", "2b", 0, 0.5, 0], ["Zn", "4i", 0.1647, 0, 0.6645], ["Zn", "4i", 0.333, 0, 0.3349]], "relaxed_in": "r²SCAN", "starting_structure": "a calculated one from the Alexandria database"}, "values": {"mean_charges_e": {"Fe": 0.7, "Pd": -0.5, "Zn": 0.46}, "mean_basin_volumes_Å3": {"Fe": 10.9, "Pd": 16.7, "Zn": 11.2}}, "ground_state": {"method": "r²SCAN", "program": "our DFT code", "energy_above_hull_meV_per_atom": 14, "magnetic_order": "antiferromagnetic"}, "run_times": {"this_property": ["Our DFT code, r²SCAN single point with Bader charges (24 atoms, 288 k-points, spin-polarised): 3.1 min on 16 vCPUs (Intel Xeon)."]}}